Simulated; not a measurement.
{"what": "Modifying a surface, as before an etch: added HBr, on bare Ge(100), with buckled dimers (p(2×2))", "coverage": "6 HBr molecules in the cell, which is 4.7 per nm², or 3/4 for each (1×1) cell of the unreconstructed face", "series": "The coverage changes, through 1, 2, 4, 6 and 8 in the cell.", "method": "Plane-wave PAW DFT in our DFT code, with a smooth cutoff centred on 570 eV, a Γ-centred 3×3 mesh, a dipole correction, and Gaussian smearing of 0.02 eV, extrapolated to zero. Slabs and gases were relaxed in r²SCAN+rVV10. RPBE, rev-vdW-DF2 and HSE06 are single points on the r²SCAN+rVV10 structures and lattice, and of those only rev-vdW-DF2 has dispersion. The cell keeps the untreated lattice, so a modified layer can be strained. Energies have no zero-point, thermal or spin–orbit terms, and none is a barrier. Each slab's energy had a search for lower electronic states, spin-polarised ones included (a lighter one in HSE06). Each gas is the lowest of a few shapes, in each functional's own lowest spin, which needn't be the measured ground state.", "starting_surface": "Ge₅₆H₁₆, over 128.0 Å². The slab was cut from the bulk crystal, with 7 atomic layers and an H-capped back. The lowest 2 layers and their H are held. The p(2×2) buckling stands in for the real face's closely related c(4×2).", "search": "Basin hopping with short anneals, on the learned potentials PET-MAD-XS and PET-MAD-S (1.6), which have no spin, tried 10,607 structures, with the added atoms on the surface, in its bonds and beneath it. From the lowest, 400 more were tried on another learned potential. The lowest structures on like materials and with other added elements were also tried here, first on a learned potential. The surface's own atoms could move, but none was added or lost. A structure didn't count if a molecule had come off (but for a hydride that hydrogen bonds hold), if two like added atoms had bonded, if one lay among the held atoms, or if it stood over 6 Å above the starting top. DFT calculated 20 of them and relaxed 18, with PET-MAD-S choosing the optimiser's steps. The lowest in this cell needn't be the real surface's form, nor one that it can reach.", "known_errors": "This kind's check against measurements passed for structures, and missed for energies and levels. In r²SCAN+rVV10, 25 bond lengths of adatoms on metals, Si and Ge were off by a mean 1.3% (0.03 Å), and the commonest site was right in all 30 layers, though for I on Ni(100) the lowest structure was a rebuilt one, and not the measured overlayer. It overbound H, O, Cl and I on metals by a mean 12% of the bond to the free atom (0.41 eV in 14 cases, against a mark of 8%), and by 28% in the four with a halogen. On those 14, rev-vdW-DF2 erred by 12% and RPBE by 5%. They take the lowest calculated coverage, which can be below the measured one. In r²SCAN+rVV10, eight changes of a work function, ionisation energy or electron affinity were off by a mean 38% (0.51 eV, against a mark of 25%), and 11 of 12 measured signs were right. The largest error was 87% (2.6 eV), for O on diamond, where the search found a rebuilt layer that the real surface needn't have. No binding energy was checked on a semiconductor. Against nine measured enthalpies of reactions among main-group gases, the bare electronic energies were off by a mean 2% (0.16 eV) in r²SCAN+rVV10, 8% in RPBE, 5% in rev-vdW-DF2 and 2% in HSE06. Against four of tungsten's fluorides, which also lack spin–orbit coupling, r²SCAN+rVV10 overbound by a mean 7% (0.9 eV). Removal energies haven't been checked against measurements, and aren't etch rates. They can jump by several eV between coverages, with how well the hole heals. Of about 1,600 whose remaining atoms another calculation also reached, a fifth were over 10% lower with the rest in its lowest known form. RPBE's removal energies can be far below the others'. In one test each on Si, TiN and HfO₂, relaxing the slabs in RPBE at its own volume raised them by 1, 5 and 19% (up to 0.65 eV), which closed under a fifth of that difference. A second search, twice as hard and from another seed, ended over 0.05 eV a cell above or below the first in 3 of 78 plain overlayers, and in 33 of 76 rebuilt layers. Those 33 differed by a median 3% of the mean reaction energy (0.04 eV), and four by over 10%. On the same structures and one k-point, VASP differed from our DFT code by a mean 0.7% in both 173 reaction energies (0.01 eV) and 100 removal energies (0.03 eV). Lower structures can still have been missed. A rebuilt layer's shift of levels depends on the structure that its search ended in, which all the methods share. In 76 such layers a second search moved it by a mean 22% (0.24 eV) in r²SCAN+rVV10, and by up to 2 eV, with a change of sign. It moved 78 plain overlayers' shifts by a mean 4%, and seven of those by 0.05 to 0.5 eV.", "lowest_structure_in_r²SCAN+rVV10": "Back bonds broken in the cell: 2. Added atoms that lie beneath a neighbour: 0. Atoms other than H, N, O, S and halogens that lie over 1.2 Å from the starting places that they best match: 2 Ge (up to 1.2 Å). Still whole: 0 of the 6 HBr.", "reaction_energies_eV (negative is downhill)": [{"reaction": "HBr(g) → HBr(surface, split or whole)", "mean_from_the_starting_surface": {"r²SCAN+rVV10": -1.67, "RPBE": -0.97, "rev-vdW-DF2": -1.37, "HSE06": -1.4}, "methods_on_its_sign": "they agree", "mean_from_4_to_6_in_the_cell": {"r²SCAN+rVV10": -0.63, "RPBE": -0.01, "rev-vdW-DF2": -0.55, "HSE06": -0.28}}], "taking_off_an_atom": {"about": "The energy to take one atom of the surface into the gas, alone or with ligands from within 5 Å. PET-MAD-S ranked up to 12 unlike atoms that have enough within that reach, mostly with only their own and the nearest others, and DFT relaxed what the easiest of those left behind. That had no further search, so each value is an upper bound on its reaction's energy in this cell. A lone atom was taken from a modified site. Bonds and moves are net changes, since a like atom can drop into the hole. Only these products were tried.", "from_this_surface": [{"leaves_as": "GeHBr(g)", "its_unpaired_electrons_in_r²SCAN+rVV10": 0, "energy_eV": {"r²SCAN+rVV10": 3.26, "RPBE": 1.64, "rev-vdW-DF2": 2.52, "HSE06": 2.78}, "methods_on_the_sign": "they agree", "bonds_cut": {"Ge–Ge": 2}, "its_ligands": "It had 2 of its 2 ligands already.", "atoms_tried": 8, "largest_move_of_the_rest_Å": 0.46}, {"leaves_as": "GeBr₂(g)", "its_unpaired_electrons_in_r²SCAN+rVV10": 0, "energy_eV": {"r²SCAN+rVV10": 2.58, "RPBE": 0.8, "rev-vdW-DF2": 1.86, "HSE06": 2.0}, "methods_on_the_sign": "they agree", "bonds_cut": {"Ge–Br": 1, "Ge–H": 1, "Ge–Ge": 2}, "net_bonds_gained_by_the_rest": {"Ge–H": 1}, "its_ligands": "It had 1 of its 2 ligands, and took 1 from other atoms.", "atoms_tried": 6, "largest_move_of_the_rest_Å": 2.64}, {"leaves_as": "GeBr₄(g)", "its_unpaired_electrons_in_r²SCAN+rVV10": 0, "energy_eV": {"r²SCAN+rVV10": 4.07, "RPBE": 2.19, "rev-vdW-DF2": 3.54, "HSE06": 3.34}, "methods_on_the_sign": "they agree", "bonds_cut": {"Ge–Br": 4, "Ge–Ge": 2, "Ge–H": 2}, "net_bonds_gained_by_the_rest": {"Ge–H": 3}, "its_ligands": "It had none of its 4 ligands, and took 4 from other atoms.", "atoms_tried": 3, "largest_move_of_the_rest_Å": 2.28}], "from_the_starting_surface": [{"leaves_as": "Ge(g)", "its_unpaired_electrons_in_r²SCAN+rVV10": 2, "energy_eV": {"r²SCAN+rVV10": 5.17, "RPBE": 4.04, "rev-vdW-DF2": 4.58, "HSE06": 4.93}, "methods_on_the_sign": "they agree", "bonds_cut": {"Ge–Ge": 3}, "atoms_tried": 4, "largest_move_of_the_rest_Å": 0.74}]}, "the_modified_layer": {"about": "All in r²SCAN+rVV10, as means over each group. For the surface's own atoms, two numbers are the values before and after the modification. Bonds are judged by distance. A back bond joins two of the starting surface's atoms, other than H and terminal groups, and counts as broken once it's 25% longer or another atom has gone into it. ICOHP (more negative for a stronger covalent bond, and not a bond energy) and the bond order ICOBI come from our DFT code's own, still provisional projection, and compare only between bonds of the same elements. Bader's charges are left out where their basins are in doubt. Löwdin's depend on the projection, and show only trends.", "added_atoms": [{"atoms": "6 Br, bonded to 1 Ge", "height_over_those_Å": 2.19, "Bader_charge_e": -0.43, "Löwdin_charge_e": -0.16, "Br–Ge": {"length_Å": 2.319, "ICOHP_eV": -5.79, "ICOBI": 0.92}}, {"atoms": "6 H, bonded to 1 Ge", "height_over_those_Å": 0.64, "Bader_charge_e": -0.28, "Löwdin_charge_e": -0.02, "H–Ge": {"length_Å": 1.53, "ICOHP_eV": -6.0, "ICOBI": 0.92}}], "lowest_and_highest_added_atom_over_the_starting_top_Å": [-0.15, 1.81], "mean_distance_to_the_nearest_like_added_atom_Å": {"Br": 4.02, "H": 2.99}, "the_surface's_atoms": [{"atoms": "4 Ge, bonded to 1 Br of the added atoms", "rise_Å": 0.0, "Bader_charge_e": [0.07, 0.41], "change_of_Löwdin_charge_e": 0.18, "back_bonds_an_atom": {"before": 3.0, "kept": 3.0}, "kept_back_bonds": {"to": "Ge", "length_Å": [2.5, 2.48], "ICOHP_eV": [-4.86, -4.96], "ICOBI": [0.904, 0.835]}}, {"atoms": "2 Ge, bonded to 1 Br and 1 H of the added atoms", "rise_Å": -0.36, "Bader_charge_e": [0.1, 0.7], "change_of_Löwdin_charge_e": 0.41, "back_bonds_an_atom": {"before": 3.0, "kept": 2.0, "broken": 1.0}, "kept_back_bonds": {"to": "Ge", "length_Å": [2.527, 2.438], "ICOHP_eV": [-4.56, -5.24], "ICOBI": [0.847, 0.875]}}, {"atoms": "2 Ge, bonded to 2 H of the added atoms", "rise_Å": 0.58, "Bader_charge_e": [0.03, 0.66], "change_of_Löwdin_charge_e": 0.0, "back_bonds_an_atom": {"before": 3.0, "kept": 2.0, "broken": 1.0}, "kept_back_bonds": {"to": "Ge", "length_Å": [2.441, 2.426], "ICOHP_eV": [-5.37, -5.32], "ICOBI": [0.933, 0.916]}}], "broken_back_bonds_in_the_cell": 2}, "levels_eV": {"about": "The edges are the highest filled and lowest empty levels on the mesh, from the vacuum over the top face. The whole slab's are often states of its untreated back, so the upper half's take only levels with a third or more of their weight above about the starting slab's middle, and can jump by 1 eV or more as a level crosses that share. They are a thin slab's, which may be surface states, and aren't the bulk's ionisation energy or electron affinity.", "edges": {"r²SCAN+rVV10": {"before": {"whole_slab": [-4.97, -4.65], "upper_half": [-4.97, -4.65]}, "after": {"whole_slab": [-5.91, -4.48], "upper_half": [-5.91, -4.48]}}, "HSE06": {"before": {"whole_slab": [-5.07, -4.41], "upper_half": [-5.07, -4.41]}, "after": {"whole_slab": [-6.13, -4.29], "upper_half": [-6.13, -4.29]}}}, "rise_of_the_vacuum_level_over_the_held_atoms'_potential": {"r²SCAN+rVV10": 0.87, "RPBE": 0.9, "rev-vdW-DF2": 0.91, "HSE06": 0.98}}, "other_structures": {"others_that_r²SCAN+rVV10_relaxed_to_within_0.01_to_0.2_eV_a_cell": 7}, "structure": {"about": "Relaxed in r²SCAN+rVV10, in Cartesian Å, and without its 48 deepest atoms.", "cell": [[11.313, 0.0, 0.0], [0.0, 11.313, 0.0], [0.0, 0.0, 29.0]], "added": ["Br 2.63 8.89 13.48", "Br 3.03 2.42 13.48", "Br 11.28 5.69 13.47", "Br 5.69 5.62 13.47", "Br 8.61 8.58 13.46", "Br 8.37 2.73 13.45", "H 4.95 0.72 12.47", "H 0.72 10.59 12.46", "H 10.25 1.01 12.11", "H 6.73 10.29 12.10", "H 1.50 4.19 11.53", "H 4.15 7.12 11.52"], "others": ["Ge 11.23 0.05 11.43", "Ge 5.74 11.26 11.43", "Ge 2.55 3.08 11.31", "Ge 3.11 8.23 11.31", "Ge 6.19 5.12 11.27", "Ge 10.78 6.19 11.27", "Ge 7.96 3.32 11.24", "Ge 9.01 8.00 11.24", "Ge 1.37 7.11 10.02", "Ge 4.29 4.20 10.02", "Ge 1.38 1.38 10.02", "Ge 4.28 9.94 10.02", "Ge 9.85 4.30 10.02", "Ge 7.12 7.02 10.02", "Ge 7.02 1.42 9.99", "Ge 9.95 9.89 9.99", "Ge 2.83 5.66 8.65", "Ge 11.29 2.83 8.63", "Ge 5.68 8.48 8.63", "Ge 8.48 0.00 8.63", "Ge 2.83 0.00 8.60", "Ge 5.61 2.78 8.53", "Ge 0.04 8.54 8.53", "Ge 8.49 5.66 8.49"]}, "run_times": ["r²SCAN+rVV10 relaxation of the starting surface in our DFT code, with other functionals' single points (72 atoms): 644 s on 16 vCPUs (AMD EPYC).", "r²SCAN+rVV10 relaxations of a gas in our DFT code, with other functionals' single points, 5 runs (1 to 5 atoms): 87 to 511 s each on 8 vCPUs (AMD EPYC).", "r²SCAN+rVV10 relaxations with the treatment undone, in our DFT code (72 atoms): 893 s on 16 vCPUs (AMD EPYC 9755).", "r²SCAN+rVV10 relaxations of the surfaces that products leave behind, in our DFT code, with other functionals' single points, 2 runs (71 to 79 atoms): 2,861 to 5,711 s each on 16 vCPUs (AMD EPYC).", "HSE06 single points in our DFT code, from r²SCAN+rVV10's states (71 atoms): 132 s on one H200.", "basin hopping on the learned potentials PET-MAD-XS and PET-MAD-S (1.6), 2 runs (84 atoms): 915 to 1,418 s each on 16 vCPUs (AMD EPYC).", "random changes to structures, with no calculation, 2 runs: 4 to 5 s each on 4 vCPUs (Intel Xeon).", "relaxations with a learned potential, and not DFT, 4 runs (84 atoms): 1 to 6 s each on one shared H100.", "r²SCAN+rVV10 relaxations of a coverage's candidates in our DFT code, with other functionals' single points (84 atoms): 6,004 s on 16 vCPUs (Intel Xeon).", "HSE06 single points in our DFT code, from r²SCAN+rVV10's states (79 atoms): 5,873 s on 32 vCPUs (AMD EPYC).", "a look for atoms to remove, on the learned potential PET-MAD-S (1.6): 49 s on 16 vCPUs (Intel Xeon)."]}